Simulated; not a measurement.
{"formula": "ScHfRhPt", "space_group": "F-43m", "property": "optical response and colour of a metal", "method": {"name": "r²SCAN", "program": "dft", "known_error": "In our tests on 21 metals, its reflectance near 633 nm missed the measured one by 4 percentage points in the median, but by 19 to 28 in copper, TiN and AuAl₂, and in an earlier test by 38 in VN."}, "notes": ["The spectrum is that of independent particles, without local fields or spin–orbit coupling. The free electrons' damping isn't calculated, but taken as 0.1 eV. The transitions between bands are smeared by 0.1 eV, and their lifetimes, which would smooth peaks and dips, are left out.", "A reflectance is a flat surface's at normal incidence, and the colour is that of its mirror reflection in daylight. They and ε are means over polarisations. The film is free-standing and has that mean ε, and the sunlight is AM1.5G. The sphere is far smaller than the wavelength, and a value for a range is a mean over photon energy. The dip is the lowest clear local minimum from 390 to 750 nm, and its place is only rough.", "The lowest plasmon is taken as the first energy at which ε₁ rises through zero with an ε₂ under 2, or under 5 if that zero is sharp. The strongest peak of energy loss can lie far higher."], "values": {"unscreened_plasma_energy_of_free_electrons_eV": 6.65, "lowest_plasmon_eV": 2.33, "interband_onset_eV": null, "width_of_clear_window_above_plasmon_eV": 0.0, "reflectance_percent": {"450 nm": 26, "550 nm": 38, "633 nm": 68, "650 nm": 70}, "permittivity_at_633_nm": {"ε1": -7.8, "ε2": 6.1}, "dip_in_reflectance": {"wavelength_nm": 500, "reflectance_percent": 21}, "interband_ε2": {"0.5 eV": 21, "0.75 eV": 19, "1 eV": 8.9, "1.25 eV": 6.4, "1.5 eV": 10, "2 eV": 4.9, "3 eV": 6.7, "5 eV": 13}, "plasmonic_quality_−ε1/ε2_at_633_nm": 1.3, "colour_CIELAB": {"L*": 71, "a*": 24, "b*": 23, "C*": 34}, "sunlight_absorbed_by_an_opaque_piece_percent": 37, "daylight_through_a_10_nm_film_percent": 63, "absorption_of_a_small_sphere_in_water_um2_per_um3": {"400 to 700 nm": 25, "700 to 1350 nm": 5.9}, "mean_interband_ε2_from_800_to_2500_nm": 12}, "structure": {"cell": {"a": 6.538}, "sites": [["Sc", "4a", 0, 0, 0], ["Hf", "4b", 0.5, 0.5, 0.5], ["Rh", "4c", 0.25, 0.25, 0.25], ["Pt", "4d", 0.75, 0.75, 0.75]], "relaxed_in": "r²SCAN", "starting_structure": "a calculated one from the Alexandria database"}, "ground_state": {"method": "r²SCAN", "program": "dft", "energy_above_hull_meV_per_atom": 89, "magnetic_order": "none"}, "notes_on_the_results": {"notes": ["With the transitions between bands, the lowest plasmon lies at 2.33 eV, where the mean ε₁ rises through zero and ε₂, with the free electrons' part, is 3.8. With such a loss a zero counts only if its width is under a fifth of its energy, and this one's width is 0.45 eV.", "Up to 8 eV, the mean ε₂ of the transitions between bands has local peaks of 12 at 1.6 eV and 18 at 4.4 eV. It is already over 1 at 0.3 eV, the lowest energy that is looked at, so no onset is given. It is over 1 at the plasmon, so no clear window, in which it would stay under 1, opens there.", "Between 0.5 and 5 eV, a small sphere of it in water absorbs with its most prominent peak at 2.18 eV, where its cross-section for each volume is 56 μm² per μm³ and ε is −2.9 + 4.1i. The sphere's plasmon needs ε₁ near −3.5 and a small ε₂."]}, "run_times": {"this_property": ["r²SCAN single point with independent-particle optics (4 atoms, 1,024 k-points, 80 bands, k·p interpolation between the k-points): 29 s on 4 vCPUs (Intel Xeon)."]}}